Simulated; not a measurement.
{"formula": "AcCoC2", "space_group": "Amm2", "property": "relaxed structure and formation energy", "method": {"name": "r²SCAN", "program": "dft", "known_error": "On magnetic metals in our tests, it missed measured formation enthalpies by 0.08 eV per atom and volumes by 2% on average."}, "notes": ["A learned potential took the relaxation's first steps, and DFT finished it. No distortion of lower symmetry was looked for, except any that an order of spins or orbitals brings, so the crystal may be unstable against one.", "The values with spin–orbit coupling rest on a further run, with no atom moved and the spins started along c. All the others leave it out.", "The hull is built from a list of measured and predicted phases of these elements, in the same method. Most of those were relaxed by a learned potential and then loosely by DFT, which in a few left the potential's cell as it was.", "In our tests the cohesive energies of 22 transition metals missed by 0.4 eV per atom on average, and a compound carries its elements' errors in proportion.", "The states at the Fermi level are averaged over about 0.1 eV.", "r²SCAN puts the magnetic metals Cr, Fe and Co too low in energy beside many of their compounds, so one that has been made can seem unstable, most of all where that element is among its competing phases. In our tests, the formation energies of CoSb, Co₂P, Zr₂Co, HfCo₂, FeGe, FeSi and Cr₃Si lay about 0.1 to 0.2 eV per atom above measured ones, but those of Pt's alloys with Cr or Fe (CrPt₃, FePt, FePt₃ and Fe₃Pt) lay about as far below.", "Actinium has no stable isotope, so this crystal is radioactive."], "caution": "Some of these results are doubtful; see the notes after them.", "structure": {"cell": {"a": 4.123, "b": 4.573, "c": 6.216}, "sites": [["Ac", "2a", 0, 0, 0], ["Co", "2b", 0.5, 0, 0.3879], ["C", "4e", 0.5, 0.15, 0.6896]], "relaxed_in": "r²SCAN", "before_relaxation": {"source": "a calculated one, made by putting other elements into a structure from the Materials Project or the Crystallography Open Database and relaxing it with the learned potential PET-OMat", "space_group": "Amm2", "cell": {"a": 4.164, "b": 4.594, "c": 6.173}, "sites": [["Ac", "2a", 0, 0, 0], ["Co", "2b", 0.5, 0, 0.3853], ["C", "4e", 0.5, 0.15, 0.6916]]}}, "values": {"formation_energy_eV_per_atom": -0.167, "energy_above_hull_meV_per_atom": 30, "cohesive_energy_eV_per_atom": 6.04, "band_gap_eV": 0.0, "states_at_fermi_level_per_eV_per_atom": 0.3, "unenhanced_sommerfeld_coefficient_mJ_per_K2_per_mol_of_atoms": 0.72, "density_g_per_cm3": 8.78, "volume_Å3_per_atom": 14.65, "magnetic_order": "antiferromagnetic", "kind_of_order_is_decided_in_this_method": false, "net_moment_μB_per_formula_unit": 0.0, "formation_energy_with_spin_orbit_eV_per_atom": -0.169, "band_gap_with_spin_orbit_eV": 0.0, "states_at_fermi_level_with_spin_orbit_per_eV_per_atom": 0.3, "dimensions_of_bonding": 3, "is_polar": true, "nearest_neighbours_Å": {"C–C": 1.37, "Co–C": 2.0, "Ac–C": 2.86}, "neighbours": {"Ac": "8 C (4 at 2.86 and 4 at 2.91 Å), 6 Co (4 at 3.16 and 2 at 3.17 Å) and 4 Ac at 3.86 Å [4 more C at 3.80 Å]", "Co": "4 C (2 at 2.00 and 2 at 2.02 Å) and 6 Ac (4 at 3.16 and 2 at 3.17 Å)", "C": "1 C at 1.37 Å, 2 Co at 2.00 and 2.02 Å and 4 Ac (2 at 2.86 and 2 at 2.91 Å)"}, "shortest_distances_of_other_pairs_Å": {"Co–Co": 3.86}, "lowest_mixture_of_other_formulas": [{"formula": "AcC2", "space_group": "Immm", "share_of_atoms": 0.75, "formation_energy_eV_per_atom": -0.262, "structure_is_from": "our own calculations"}, {"formula": "Co", "share_of_atoms": 0.25}], "energy_above_that_mixture_meV_per_atom": 30}, "notes_on_the_results": {"notes": ["Through its 8 C, Ac shares faces with 2 Ac, edges with 4 Ac and 8 Co, and corners with 8 Ac. Through its 4 C, Co shares edges with 8 Ac, and corners with 4 Co (Co–C–Co 148°).", "The formation energy is relative to fcc Ac, ferromagnetic fcc Co (lower in r²SCAN than its usual form) and graphite.", "Another structure of this formula, one built by analogy with a form of LaCoC₂, in space group Cc, lies 11 meV per atom below the crystal. That structure has a formation energy of −0.178 eV per atom and 14.5 Å³ per atom, and is listed with 8 atoms in its primitive cell. On its own mesh of k-points, that structure's gap is 0.2 eV in r²SCAN (a full calculation, which looks between those k-points, may find it up to 1 eV narrower, or closed).", "The relaxed crystal is itself among the listed phases, one built by analogy with a form of GdCoC₂.", "The magnetic order is undecided, since the lowest states are too close to rank with confidence. Only some starts reach its moments, and DFT often gives such a metal moments that the real one lacks, so this one's may not be real."]}, "run_times": {"relaxation_and_ground_state": ["The learned potential PET-OMat, first guess at the structure, which DFT may not use (4 atoms): 9 s on 4 vCPUs (AMD EPYC).", "r²SCAN single point, 10 runs: from 14 s (4 atoms, 576 k-points, light settings) to 1.9 min (8 atoms, 288 k-points, spin-polarised, light settings) on 4 vCPUs (Intel Xeon), summing to 10 min.", "r²SCAN single point (8 atoms, 2,016 k-points, spin-polarised): 1.8 min on 16 vCPUs (Intel Xeon).", "r²SCAN relaxation (4 atoms, 640 k-points, 6 steps): 85 s on 4 vCPUs (Intel Xeon).", "r²SCAN relaxation, 2 runs (4 atoms, 6 steps): 91 s (3,600 k-points) and 1.7 min (4,032 k-points) on 16 vCPUs (Intel Xeon).", "r²SCAN single point with band energies (8 atoms, 2,016 k-points, bands at 482 k-points, spin-polarised): 5.0 min on 16 vCPUs (Intel Xeon).", "r²SCAN single point with density of states (8 atoms, 196 k-points, 1,568-point k-mesh for the density of states, spin-polarised): 57 s on 16 vCPUs (Intel Xeon).", "r²SCAN+SOC single point with density of states (8 atoms, 196 k-points, 1,568-point k-mesh for the density of states): 6.1 min on 16 vCPUs (Intel Xeon).", "Together these used 5.3 vCPU-hours."]}}